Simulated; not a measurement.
{"title": "On ZnF₂(110), one Zn atom takes 2 tfac in exchange for the surface's halide", "sort": "ligand exchange", "process": "A model of a step in thermal atomic layer etching. Materials and reagents are varied systematically, so this pair needn't be a known or workable etch.", "surface": "ZnF₂(110). The reacting atom is one of the top Zn atoms, chosen for its low coordination. It starts with 5 F as neighbours, of which no F is terminal.", "notation": "Each energy is that of its equation's right side less the left, so it's negative where energy is released. What isn't in square brackets is a gas. tfac is trifluoroacetylacetonate.", "series": [{"series": "On fluorides and fluorinated surfaces, a metal atom takes 2 tfac in exchange for the surface's halide", "what_changes": "the surface", "here": "ZnF₂(110)"}, {"series": "On ZnF₂(110), one Zn atom takes 2 of an anionic ligand in exchange for the surface's halide", "what_changes": "the ligand", "here": "tfac"}, {"series": "On ZnF₂(110), one Zn atom takes one tfac after another", "what_changes": "their number", "here": 2}, {"series": "On fluorides and fluorinated surfaces, a metal atom takes as many tfac as its valence", "what_changes": "the surface", "here": "ZnF₂(110)"}], "method": {"slab": "The slab was cut from the crystal, at r²SCAN+rVV10's lattice, as a stoichiometric and nonpolar one whose ending the learned potential PET-MAD chose. Both its sides were relaxed in r²SCAN+rVV10 before its lowest atoms were held. For this record DFT relaxed all but the 40 held atoms of the slab's 144 (Zn₄₈F₉₆), in a periodic cell of 13.24 by 14.13 Å at 62° (1.65 nm²) that is 30 Å high.", "dft": "Plane-wave PAW DFT in our DFT code, with a cutoff of 570 eV (around which the plane waves fade out), the Γ point alone, Gaussian smearing of 0.02 eV and a dipole correction. Each gas is one molecule in a box, at the same cutoff. Structures were converged on r²SCAN+rVV10's own forces, to 0.03 eV/Å unless a doubt says otherwise, by our optimiser, in which a learned potential only chooses the next point. Each energy is then a single point with a search for lower electronic states, magnetic ones included. The values in HSE06-D3(BJ), rev-vdW-DF2, RPBE and ωB97M-V are such single points on r²SCAN+rVV10's structures, and not those methods' own minima or saddles. RPBE has no dispersion term, so can put a state that dispersion binds, as it does a large adsorbed molecule, far too high.", "search": "Each changed surface was searched with the potential PET-MAD-S 1.6, learned from r²SCAN without spin, with D3(BJ) added, in 144 to 624 relaxations from random starts, short hot dynamics, ligands placed anew and hops of anions. Only forms in which every ligand is whole and bonded to the reacting atom, and no other metal atom has moved by over 1.6 Å, were counted. Those counts include a deeper search, from new starts and with more moves of anions, for the surface with 2 tfac on its Zn atom and 2 F fewer and the surface without its Zn atom and 2 F. The vacancy was also searched without the limit on moves. More starts were then made from these states' forms and their relatives' (with other ligands, or more or fewer, on this slab or a like one), and most were first relaxed and ranked with a second learned potential. Such a start led DFT to the given form of [the surface with 1 tfac on its Zn atom and 1 F fewer] and [the surface with 2 tfac on its Zn atom and 2 F fewer]. This record's counts and times leave out that ranking, and the starts that weren't kept. Molecules' shapes and spins were searched with the learned potential OrbMol-v2. DFT relaxed the lowest one or few of each, and its own lowest is given. A lower form may exist.", "crystal": "The bulk crystal is ZnF₂ in the space group P4_2/mnm, relaxed in r²SCAN+rVV10, with a 5×5×7 mesh of k-points."}, "known_errors": ["This sort missed our check against the temperatures at which chlorosilanes and TiCl₄ begin to etch fluoride powders, which tests only an order. Over 17 cases, the energy of an atom's whole removal from one flat face in r²SCAN+rVV10 put 28 of 38 like pairs (74%) in the measured order, where the mark was 75% and chance gives 50%. Those cases rest on seven slabs, and no other ligand or sort of surface was tested.", "A search with twice the effort and another seed led DFT to a form of one of the changed surfaces over 0.1 eV lower in 11 of 46 repeated cases (by up to 1.33 eV). Those repeats were made without any deeper search. On halides, slabs with 1.5 to 2.1 times the atoms changed 12 cases' energies by 0.076 eV on average (2.1% of their mean size), and by at most 0.22. VASP, on the same structures and where it found the same total moments, changed 26 cases' energies by 0.035 eV on average (1.3% of their mean size), and by at most 0.18. A finer k-mesh changed 24 cases' energies by 0.007 eV on average (0.2% of their mean size), and by at most 0.08.", "With two or more ligands on the atom, one search alone can miss a far lower form. ", "Molecules and crystals passed our check of the changes between like cases, against measured or tabulated enthalpies, which include the vibrations that these energies lack. r²SCAN+rVV10's mean errors, with their shares of the enthalpies' mean size, were 0.17 eV (5%) for 19 sublimations of halides, 0.10 eV (9%) for 13 gaseous dimers and adducts, 0.31 eV (33%) for 9 gas reactions that each exchange two to four F for Cl (half of it from InF₃ alone) and 0.33 eV (35%) for 4 reactions that form gaseous acetylacetonates. In the first two groups its values mostly lie above the enthalpies. On r²SCAN+rVV10's structures the four shares were 4, 8, 50 and 52% in HSE06-D3(BJ); 11, 10, 39 and 46% in rev-vdW-DF2; 43, 42, 41 and 53% in RPBE; 4, 5, 35 and 24% in ωB97M-V.", "Energies are electronic ones, extrapolated to no smearing, with no zero-point, thermal or entropy terms and no spin–orbit coupling. They hold for this slab and coverage, and the slab's size wasn't varied for this case.", "These are differences between minima. No barrier was calculated, nor any decomposition of the ligands, and each gas is the one written molecule, though some would condense or form larger ones."], "values": [{"quantity": "energy to take up the last ligand from its acid", "definition": "[the surface with 1 tfac on its Zn atom and 1 F fewer] + Htfac → [the surface with 2 tfac on its Zn atom and 2 F fewer] + HF", "eV": {"r²SCAN+rVV10": -0.08, "HSE06-D3(BJ)": 0.23, "rev-vdW-DF2": 0.17, "RPBE": 1.87, "ωB97M-V": -0.05}, "agreement": "The 4 methods with dispersion disagree on the sign, and span 0.31 eV. RPBE, without dispersion, has the opposite sign to r²SCAN+rVV10."}, {"quantity": "energy for the atom to leave with its ligands", "definition": "[the surface with 2 tfac on its Zn atom and 2 F fewer] → [the surface without its Zn atom and 2 F] + Zn(tfac)₂", "eV": {"r²SCAN+rVV10": 3.47, "HSE06-D3(BJ)": 2.63, "rev-vdW-DF2": 2.33, "RPBE": -1.2, "ωB97M-V": 3.25}, "agreement": "The 4 methods with dispersion agree on the sign, and span 1.14 eV, or 33% of r²SCAN+rVV10's value. RPBE, without dispersion, has the opposite sign to r²SCAN+rVV10."}, {"quantity": "energy for the atom to leave as its plain halide", "definition": "[the starting surface] → [the surface without its Zn atom and 2 F] + ZnF₂", "eV": {"r²SCAN+rVV10": 4.03, "HSE06-D3(BJ)": 3.59, "rev-vdW-DF2": 3.09, "RPBE": 1.83, "ωB97M-V": 3.85}, "agreement": "The 4 methods with dispersion agree on the sign, and span 0.94 eV, or 23% of r²SCAN+rVV10's value. RPBE, without dispersion, has the same sign as r²SCAN+rVV10."}, {"quantity": "energy of the whole removal from this site", "definition": "[the starting surface] + 2 Htfac → [the surface without its Zn atom and 2 F] + Zn(tfac)₂ + 2 HF", "eV": {"r²SCAN+rVV10": 2.86, "HSE06-D3(BJ)": 2.42, "rev-vdW-DF2": 2.25, "RPBE": 1.26, "ωB97M-V": 2.62}, "agreement": "The 4 methods with dispersion agree on the sign, and span 0.61 eV, or 21% of r²SCAN+rVV10's value. RPBE, without dispersion, has the same sign as r²SCAN+rVV10."}, {"quantity": "energy of the vacancy's healing", "definition": "[the surface without its Zn atom and 2 F] → [the surface without its Zn atom and 2 F, with its other metal atoms free to change sites]", "eV": {"HSE06-D3(BJ)": -0.65, "rev-vdW-DF2": -0.64, "RPBE": -0.57, "ωB97M-V": -0.68}}, {"quantity": "energy of the whole removal from the bulk crystal", "definition": "[one Zn atom's share of the bulk crystal] + 2 Htfac → Zn(tfac)₂ + 2 HF", "eV": {"r²SCAN+rVV10": 1.68, "HSE06-D3(BJ)": 1.41, "rev-vdW-DF2": 1.32, "RPBE": 0.71, "ωB97M-V": 1.49}, "agreement": "The 4 methods with dispersion agree on the sign, and span 0.36 eV, or 21% of r²SCAN+rVV10's value. RPBE, without dispersion, has the same sign as r²SCAN+rVV10."}], "notes": ["In the search for the surface with 2 tfac on its Zn atom and 2 F fewer, the learned potential met a form 0.87 eV below the given one, in which a ligand was no longer bonded to the reacting atom, and which DFT didn't calculate. That form was passed over, so the state may be metastable.", "With 2 tfac, 1 of the surface's own F has gone to a new site, and that state's energy includes this, on which the methods can differ much.", "With 2 tfac, a ligand is mainly bonded to a neighbouring Zn atom.", "The energies of leaving and removal are to the vacancy at the atom's own site. Adding the energy of healing gives them once its neighbours have moved."], "states": {"about": "All of these are r²SCAN+rVV10's, unless a key names another method. An atom's number is its place in the cell, and a bonded neighbour is any atom within about 1.3 times the sum of the covalent radii. A slab's gap and edges are those of the whole thin slab at its k-points, surface states and underside included, so they aren't the material's own. Where a molecule has no bound empty level, its LUMO is a state of its box. The dipole is the whole cell's, and is positive where its positive end is on top. Numbers differ from state to state. Positions are those of the reacting atom, its ligands and their bonded neighbours, or of the atoms around a vacancy, with the vacuum along +z.", "each": [{"state": "the starting surface", "formula": "Zn₄₈F₉₆", "bonded_neighbours_Å": {"Zn43": "F87 1.96, F100 2.00, F120 2.00, F97 2.00, F123 2.00"}, "bonds_that_tie_it_to_the_surface_Å": {"Zn43": [1.96, 2.0, 2.0, 2.0, 2.0]}, "bader_charges_e": {"Zn43": 1.52}, "gap_eV": {"r²SCAN+rVV10": 3.79, "HSE06-D3(BJ)": 5.55}, "band_edges_from_the_vacuum_eV": {"r²SCAN+rVV10": {"highest_filled": -8.34, "lowest_empty": -4.55}, "HSE06-D3(BJ)": {"highest_filled": -9.63, "lowest_empty": -4.08}}, "dipole_e_Å": -0.05, "positions_Å": "Zn43 9.98 6.24 13.81; F87 9.83 6.24 11.85; F97 11.22 4.68 13.87; F100 11.22 7.80 13.88; F120 8.77 4.68 14.12; F123 8.77 7.80 14.12"}, {"state": "the surface with 1 tfac on its Zn atom and 1 F fewer", "formula": "Zn₄₈C₅H₄O₂F₉₈", "other_starts_relaxed_by_dft_lie_higher_by_eV": [0.12, 0.53, 0.59, 0.65], "bonded_neighbours_Å": {"Zn43": "O153 1.96, F87 2.05, F120 2.06, F100 2.06, F97 2.06, F123 2.06"}, "bonds_that_tie_it_to_the_surface_Å": {"Zn43": [2.05, 2.06, 2.06, 2.06, 2.06]}, "ligands'_bonds_to_metal_atoms_Å": ["tfac: O144–Zn36 2.05, O144–Zn38 2.07, O153–Zn43 1.96"], "rise_from_its_starting_place_Å": 0.18, "bader_charges_e": {"Zn43": 1.54, "O144": -1.26, "O153": -1.24, "sum over the ligands": -0.72}, "gap_eV": {"r²SCAN+rVV10": 3.21, "HSE06-D3(BJ)": 4.26}, "dipole_e_Å": 0.68}, {"state": "the surface with 2 tfac on its Zn atom and 2 F fewer", "formula": "Zn₄₈C₁₀H₈O₄F₁₀₀", "other_starts_relaxed_by_dft_lie_higher_by_eV": [0.38, 0.38, 0.43, 0.56], "bonded_neighbours_Å": {"Zn43": "O143 1.94, F100 2.00, F87 2.01, F97 2.02, F120 2.08"}, "bonds_that_tie_it_to_the_surface_Å": {"Zn43": [2.0, 2.01, 2.02, 2.08]}, "ligands'_bonds_to_metal_atoms_Å": ["tfac: O143–Zn43 1.94, O152–Zn22 2.12, O152–Zn24 2.03", "tfac: O157–Zn43 2.44, O157–Zn44 2.06, O166–Zn36 2.07, O166–Zn38 2.04"], "rise_from_its_starting_place_Å": 0.13, "bader_charges_e": {"Zn43": 1.52, "O143": -1.24, "O152": -1.25, "O157": -1.23, "O166": -1.24, "sum over the ligands": -1.35}, "gap_eV": {"r²SCAN+rVV10": 2.79, "HSE06-D3(BJ)": 3.66}, "band_edges_from_the_vacuum_eV": {"r²SCAN+rVV10": {"highest_filled": -6.48, "lowest_empty": -3.69}, "HSE06-D3(BJ)": {"highest_filled": -6.99, "lowest_empty": -3.33}}, "dipole_e_Å": 0.83, "positions_Å": "Zn22 13.32 4.64 13.85; Zn24 13.34 7.87 13.87; Zn36 6.69 4.63 13.82; Zn38 6.67 7.88 13.86; Zn43 10.17 6.16 13.93; Zn44 10.04 9.41 13.84; F87 9.81 6.28 11.96; F97 11.31 4.53 13.57; F100 11.25 7.82 13.69; F120 8.74 4.65 13.90; O143 10.36 5.73 15.82; C144 11.05 5.09 16.66; C145 10.28 3.91 17.26; F146 10.92 3.24 18.20; F147 9.08 4.27 17.73; F148 10.03 3.02 16.23; C149 12.32 5.35 17.11; C150 13.21 6.21 16.43; C151 14.28 6.96 17.11; O152 13.10 6.32 15.15; H153 12.65 4.91 18.05; H154 15.26 6.65 16.72; H155 14.16 8.01 16.86; H156 14.23 6.83 18.19; O157 8.84 8.01 14.77; C158 8.72 8.02 16.07; C159 9.69 8.90 16.87; F160 10.53 8.17 17.60; F161 10.45 9.67 16.05; F162 9.04 9.72 17.69; C163 7.86 7.28 16.84; C164 6.95 6.33 16.35; C165 6.23 5.40 17.24; O166 6.72 6.26 15.09; H167 7.95 7.39 17.92; H168 5.16 5.59 17.09; H169 6.41 4.38 16.90; H170 6.52 5.52 18.28"}, {"state": "Htfac", "formula": "C₅H₅O₂F₃", "bonded_neighbours_Å": {"H1": "O11 1.02"}, "bader_charges_e": {"H1": 0.65, "O11": -1.19}}, {"state": "HF", "formula": "HF", "bonded_neighbours_Å": {"H1": "F2 0.92"}, "bader_charges_e": {"H1": 0.72, "F2": -0.72}}, {"state": "the surface without its Zn atom and 2 F", "formula": "Zn₄₇F₉₄", "other_starts_relaxed_by_dft_lie_higher_by_eV": [0.1, 0.11], "bonded_neighbours_Å": {"F86": "Zn15 1.92, Zn17 1.93", "F96": "Zn42 1.90, Zn22 1.92", "F99": "Zn24 1.90, Zn43 1.91", "F119": "Zn42 1.91, Zn36 1.92", "Zn43": "F128 1.88, F99 1.91, F90 1.99, F124 2.08, F102 2.10", "Zn36": "F131 1.91, F119 1.92, F121 1.96, F118 2.06, F120 2.14", "Zn38": "F128 1.93, F132 1.93, F131 1.95, F123 2.15, F122 2.17, F121 2.22", "Zn22": "F127 1.92, F96 1.92, F97 1.97, F94 2.00, F95 2.18"}, "gap_eV": {"r²SCAN+rVV10": 3.79, "HSE06-D3(BJ)": 5.56}, "dipole_e_Å": 0.13, "positions_Å": "Zn22 13.20 4.50 13.74; Zn36 6.74 4.86 13.82; Zn38 6.72 7.88 14.09; Zn43 10.00 9.27 13.84; F86 9.79 6.23 11.87; F96 11.29 4.52 13.95; F99 11.41 7.98 13.91; F119 8.34 4.06 14.52"}, {"state": "Zn(tfac)₂", "formula": "ZnC₁₀H₈O₄F₆", "bonded_neighbours_Å": {"Zn1": "O25 1.93, O11 1.93, O2 1.93, O16 1.93"}, "bader_charges_e": {"Zn1": 1.4, "O2": -1.2, "O11": -1.22, "O16": -1.2, "O25": -1.22}, "homo_lumo_gap_eV": {"r²SCAN+rVV10": 3.53, "HSE06-D3(BJ)": 4.45}, "positions_Å": "Zn1 11.31 10.01 8.50; O2 12.25 8.39 8.02; C3 13.41 8.46 7.50; C4 13.98 7.06 7.20; F5 15.21 7.11 6.65; F6 14.06 6.34 8.33; F7 13.18 6.41 6.35; C8 14.17 9.57 7.19; C9 13.76 10.91 7.40; C10 14.68 12.02 7.01; O11 12.65 11.26 7.91; H12 15.14 9.41 6.75; H13 14.84 12.67 7.87; H14 15.63 11.67 6.63; H15 14.18 12.63 6.25; O16 10.76 10.18 10.35; C17 9.55 10.39 10.65; C18 9.34 10.50 12.16; F19 9.71 9.36 12.77; F20 10.08 11.50 12.66; F21 8.06 10.74 12.50; C22 8.45 10.51 9.81; C23 8.50 10.43 8.40; C24 7.24 10.58 7.61; O25 9.56 10.23 7.72; H26 7.49 10.69 10.27; H27 7.08 9.66 7.04; H28 7.36 11.39 6.89; H29 6.37 10.77 8.24"}, {"state": "ZnF₂", "formula": "ZnF₂", "bonded_neighbours_Å": {"Zn1": "F3 1.71, F2 1.71"}, "bader_charges_e": {"Zn1": 1.36, "F3": -0.68}}, {"state": "the surface without its Zn atom and 2 F, with its other metal atoms free to change sites", "formula": "Zn₄₇F₉₄", "other_starts_relaxed_by_dft_lie_higher_by_eV": [0.11], "bonded_neighbours_Å": {"Zn38": "F122 1.93, F86 1.97, F96 2.01, F120 2.03, F131 2.03", "F86": "Zn38 1.97, Zn15 2.03, Zn17 2.03", "F96": "Zn42 1.98, Zn38 2.01, Zn22 2.12", "F120": "Zn24 2.03, Zn43 2.03, Zn38 2.03", "Zn43": "F122 1.93, F90 1.97, F101 2.01, F120 2.03, F123 2.03", "Zn42": "F82 1.96, F96 1.98, F115 2.00, F93 2.01, F131 2.02", "Zn24": "F128 1.94, F127 1.94, F120 2.03, F98 2.03, F99 2.14, F97 2.14", "Zn36": "F119 1.88, F130 1.91, F117 2.01, F118 2.07, F131 2.07"}, "gap_eV": {"r²SCAN+rVV10": 3.79, "HSE06-D3(BJ)": 5.55}, "dipole_e_Å": 0.3}]}, "run_times": ["r²SCAN+rVV10 relaxation in our DFT code, with the learned potential PET-MAD choosing the steps, 16 runs (141 to 170 atoms): 34 to 593 s each on 16 vCPUs (AMD EPYC, AMD EPYC 9755, Intel Xeon, Intel Xeon 6975P-C).", "r²SCAN+rVV10 single point in our DFT code, with a search for lower electronic states, 16 runs (141 to 170 atoms): 64 to 273 s each on 16 vCPUs (AMD EPYC, AMD EPYC 9755, Intel Xeon, Intel Xeon 6975P-C).", "search for low forms with the learned potential PET-MAD and D3(BJ), 6 runs (141 to 170 atoms): 2,457 to 4,785 s each on 16 vCPUs (AMD EPYC, Intel Xeon).", "search for low forms with the learned potential PET-MAD and D3(BJ), 2 runs (141 to 144 atoms): 1,988 to 2,667 s each on 32 vCPUs (AMD EPYC, Intel Xeon).", "rev-vdW-DF2 single point in our DFT code, with a search for lower electronic states, 5 runs (141 to 170 atoms): 45 to 184 s each on 16 vCPUs (AMD EPYC, AMD EPYC 9755).", "RPBE single point in our DFT code, with a search for lower electronic states, 5 runs (141 to 170 atoms): 33 to 151 s each on 16 vCPUs (AMD EPYC, AMD EPYC 9755).", "HSE06-D3(BJ) single point in our DFT code, with a search for lower electronic states, 2 runs (141 to 144 atoms): 16 to 18 s each on one H200.", "ωB97M-V single point in our DFT code, with a search for lower electronic states, 2 runs (141 to 144 atoms): 42 to 44 s each on one H200.", "HSE06-D3(BJ) single point in our DFT code, with a search for lower electronic states, 3 runs (141 to 170 atoms): 18 to 22 s each on one H100.", "ωB97M-V single point in our DFT code, with a search for lower electronic states, 3 runs (141 to 170 atoms): 42 to 55 s each on one H100.", "search for a molecule's low forms with the learned potential OrbMol-v2, 4 runs (2 to 29 atoms): 10 to 111 s each on 8 vCPUs (AMD EPYC, Intel Xeon).", "r²SCAN+rVV10 relaxation of a molecule in our DFT code, with the learned potential OrbMol-v2 choosing the steps, 4 runs (2 to 29 atoms): 12 to 58 s each on 16 vCPUs (AMD EPYC).", "r²SCAN+rVV10 single point of a molecule in our DFT code, with a search for lower electronic states, 2 runs (15 to 29 atoms): 43 to 62 s each on 16 vCPUs (AMD EPYC).", "rev-vdW-DF2 single point of a molecule in our DFT code, with a search for lower electronic states, 2 runs (15 to 29 atoms): 20 to 43 s each on 16 vCPUs (AMD EPYC).", "RPBE single point of a molecule in our DFT code, with a search for lower electronic states, 2 runs (15 to 29 atoms): 10 to 28 s each on 16 vCPUs (AMD EPYC).", "HSE06-D3(BJ) single point of a molecule in our DFT code, with a search for lower electronic states, 2 runs (15 to 29 atoms): 12 to 19 s each on one H200.", "ωB97M-V single point of a molecule in our DFT code, with a search for lower electronic states, 2 runs (15 to 29 atoms): 22 to 31 s each on one H200.", "r²SCAN+rVV10 single point of a molecule in our DFT code, with a search for lower electronic states, 2 runs (2 to 3 atoms): 30 to 32 s each on 8 vCPUs (AMD EPYC).", "rev-vdW-DF2 single point of a molecule in our DFT code, with a search for lower electronic states, 2 runs (2 to 3 atoms): 16 to 18 s each on 8 vCPUs (AMD EPYC).", "RPBE single point of a molecule in our DFT code, with a search for lower electronic states, 2 runs (2 to 3 atoms): 9 to 10 s each on 8 vCPUs (AMD EPYC).", "HSE06-D3(BJ) single point of a molecule in our DFT code, with a search for lower electronic states, 2 runs (2 to 3 atoms): 19 to 22 s each on 8 vCPUs (AMD EPYC).", "ωB97M-V single point of a molecule in our DFT code, with a search for lower electronic states, 2 runs (2 to 3 atoms): 60 to 66 s each on 8 vCPUs (AMD EPYC).", "r²SCAN+rVV10 single point of the bulk crystal in our DFT code, with a search for lower electronic states (6 atoms): 3 s on 16 vCPUs (AMD EPYC).", "rev-vdW-DF2 single point of the bulk crystal in our DFT code, with a search for lower electronic states (6 atoms): 4 s on 16 vCPUs (AMD EPYC).", "RPBE single point of the bulk crystal in our DFT code, with a search for lower electronic states (6 atoms): 3 s on 16 vCPUs (AMD EPYC).", "HSE06-D3(BJ) single point of the bulk crystal in our DFT code, with a search for lower electronic states (6 atoms): 47 s on 16 vCPUs (AMD EPYC).", "ωB97M-V single point of the bulk crystal in our DFT code, with a search for lower electronic states (6 atoms): 15 s on one H200."]}